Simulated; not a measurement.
{"formula": "RbCu2VS4", "space_group": "Ama2", "property": "point defect", "of": {"defect": "Cu vacancy", "site": ["Cu", "4a", 0, 0, 0.2629]}, "method": {"name": "r²SCAN supercell at one k-point, searched from several starting structures in PBEsol, corrected for its size, and set against HSE06's band edges", "program": "VASP 6.6.1, with our DFT code for the band edges and the permittivity, and pydefect 0.10.1 for the correction"}, "notes": ["The remaining notes are on the crystal's structure and ground state.", "r²SCAN puts Cu's and Ag's filled d levels too high, so such a compound's gap is typically 0.6 to 1.1 eV too narrow, and can close."], "caution": "Some of these results are doubtful; see the notes after them.", "values": {"host_band_gap_eV": 2.15, "stable_charges": [0, -1], "transition_levels": [{"charges": "0/-1", "above_valence_band_eV": 0.12, "below_conduction_band_eV": 2.03, "kind": "probably a shallow acceptor"}], "formation_energy_with_fermi_level_at_valence_band_top_eV": {"0": 1.2, "-1": 1.31}, "formation_energy_with_fermi_level_in_mid_gap_eV": 0.24, "growth_for_these_energies": {"favours_the_defect": "most", "chemical_potentials_from_elements_at_0_K_eV": {"Cu": -0.92}, "in_equilibrium_with": ["solid Rb₂CuVS₄ from the Materials Project", "solid VS₄ from the Materials Project"]}, "opposite_growth": {"chemical_potentials_from_elements_at_0_K_eV": {"Cu": 0.0}, "in_equilibrium_with": ["elemental Cu"], "adds_to_formation_energy_eV": 0.92}, "unpaired_electrons": {"0": 1, "-1": 0}}, "structure": {"cell": {"a": 7.404, "b": 18.397, "c": 5.391}, "sites": [["Rb", "4b", 0.25, 0.1826, 0], ["Cu", "4a", 0, 0, 0.2629], ["Cu", "4b", 0.25, 0.396, 0.2464], ["V", "4b", 0.25, 0.3934, 0.7468], ["S", "4b", 0.25, 0.2991, 0.5096], ["S", "4b", 0.25, 0.4927, 0.5137], ["S", "8c", 0.0095, 0.3942, 0.9814]], "relaxed_in": "r²SCAN", "starting_structure": "a measured one from the Crystallography Open Database"}, "ground_state": {"method": "r²SCAN", "program": "our DFT code", "energy_above_hull_meV_per_atom": 0, "magnetic_order": "none"}, "notes_on_the_results": {"notes": ["Charges from +1 to −1 were calculated, in a supercell of 64 atoms whose images lie 12.1 Å apart. There, at one mean-value k-point, away from Γ, VASP relaxed six defect structures with PBEsol, and then, with r²SCAN, the best at each charge that the defect held. A relaxation stops, often at its first step in the second functional, once it is predicted to gain under 4 meV more in the first or 8 meV in the second, and that gain is counted. One that runs out of steps may have up to 50 meV left. The size correction (after Kumagai and Oba) uses a static permittivity of 7.5 to 8.7 by axis. Of two sites it is on the one that is lowest at a charge of −1, by 0.05 eV in PBEsol. Its other charges were started only there, and on another site its levels may differ.", "Aligned by the mean electrostatic potential, HSE06's valence-band top lies 0.53 eV below r²SCAN's, and its conduction-band bottom 0.34 eV above r²SCAN's, whose gap is 1.28 eV with the supercell's settings. Unless it is said below, a deep level stays put while those edges move, so its depth changes by that edge's shift.", "At a charge of 0 the hole has a wide orbital made of the band's own states, so that hole's energy is counted from the valence-band top, and moves with it from r²SCAN to HSE06.", "At a charge of −1, its 4 nearest S (at first 2.28 Å away) move by up to 0.2 Å outwards and 0.1 Å inwards, and its 2 nearest V (at first 2.70 Å away) move about 0.05 Å outwards. At a charge of 0, with one unpaired electron, its 4 nearest S (at first 2.28 Å away) move by up to 0.2 Å outwards and 0.1 Å inwards, and its 2 nearest V (at first 2.70 Å away) move about 0.05 Å outwards.", "With the Fermi level less than 0.83 eV below the conduction-band bottom its energy is below zero, so it would form until it had pushed the Fermi level back.", "The level (0/−1) is probably shallow, since nearly all of its depth is the correction for the cell's size."], "on_the_method": {"known_error": "This sort of defect wasn't checked systematically, but donors' levels deeper than 0.1 eV were 0.4 eV from measured ones on average, and anion vacancies' 0.6 eV; formation energies were 0.5 eV off for Schottky and Frenkel pairs, nearly all in halides, and a like calculation of neutral oxygen vacancies was 0.8 eV off."}}, "run_times": {"this_property": ["Our DFT code, r²SCAN single point (16 atoms, 36 k-points): 36 s on 4 vCPUs (Intel Xeon Platinum 8259CL).", "Our DFT code, HSE06 single point with band energies (16 atoms, 48 k-points, bands at 1 k-point): 4.1 min on 16 vCPUs (AMD EPYC).", "Our DFT code, r²SCAN single point with band energies (16 atoms, 48 k-points, bands at 4 k-points): 18 s on 4 vCPUs (AMD EPYC).", "Our DFT code, r²SCAN DFPT Γ-point phonons, permittivity and Born charges with their ground state (16 atoms, 72 k-points, further k-points of its own for the field's response): 4.0 min on 4 vCPUs (AMD EPYC 9R45).", "pydefect, finite-size charge corrections, 8 runs: 2 to 3 s each on 4 vCPUs (AMD EPYC), summing to 19 s.", "Its runs, timed or not, include those on the perfect crystal, and any on an element, but not those behind its hull of competing phases."]}}